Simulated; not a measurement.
{"formula": "In10GaSn4", "space_group": "I4/m", "property": "relaxed structure and formation energy", "method": {"name": "r²SCAN", "program": "dft", "known_error": "On alloys and other crystals with few anions or none in our tests, it missed measured formation enthalpies by 0.05 eV per atom and volumes by 1.5% on average. Its competing phases and elements may have used any of our builds. Put on one zero, their energies agreed within 0.13 meV per atom in nine of ten, but about one magnetic run in fifty ended in another state."}, "notes": ["A learned potential took the relaxation's first steps, and DFT finished it. No distortion of lower symmetry was looked for, except any that an order of spins or orbitals brings, so the crystal may be unstable against one.", "The hull is built from a list of measured and predicted phases of these elements, in the same method. Most of those were relaxed by a learned potential and then loosely by DFT, which in a few left the potential's cell as it was.", "The states at the Fermi level are averaged over about 0.1 eV.", "A label such as In1 counts that element's sites, in the structure's order.", "The formation energy is relative to tetragonal In, α-Ga and grey Sn.", "Our list of phases has no other structure of this formula, so none was compared.", "r²SCAN puts grey tin, the reference for Sn, about 0.1 eV per atom too far below white tin, the metal (against the real difference in Mehl et al., arXiv:2010.07168). So a metal's formation energy can be about 0.1 eV too high for each Sn atom, as our fit to measured intermetallics also finds, with a wide scatter. That changes its energy above the hull only where elemental Sn is a competing phase."], "structure": {"cell": {"a": 11.112, "c": 7.201}, "sites": [["In", "4d", 0, 0.5, 0.25], ["In", "16i", 0.0964, 0.1922, 0.2387], ["Ga", "2a", 0, 0, 0], ["Sn", "8h", 0.2024, 0.3993, 0]], "relaxed_in": "r²SCAN", "before_relaxation": {"source": "a calculated one from the Alexandria database", "space_group": "I4/m", "cell": {"a": 11.321, "c": 7.167}, "sites": [["In", "4d", 0, 0.5, 0.25], ["In", "16i", 0.0963, 0.1922, 0.2407], ["Ga", "2a", 0, 0, 0], ["Sn", "8h", 0.2018, 0.3988, 0]]}}, "values": {"formation_energy_eV_per_atom": 0.048, "energy_above_hull_meV_per_atom": 61, "cohesive_energy_eV_per_atom": 2.61, "band_gap_eV": 0.0, "states_at_fermi_level_per_eV_per_atom": 0.26, "unenhanced_sommerfeld_coefficient_mJ_per_K2_per_mol_of_atoms": 0.61, "density_g_per_cm3": 6.32, "volume_Å3_per_atom": 29.64, "magnetic_order": "none", "formation_energy_with_spin_orbit_eV_per_atom": 0.048, "band_gap_with_spin_orbit_eV": 0.0, "states_at_fermi_level_with_spin_orbit_per_eV_per_atom": null, "dimensions_of_bonding": 3, "is_polar": false, "nearest_neighbours_Å": {"In–Ga": 2.94, "In–Sn": 3.09}, "neighbours": {"In1": "4 Sn at 3.09 Å and 6 In (4 at 3.59 and 2 at 3.60 Å)", "In2": "1 Ga at 2.94 Å, 3 Sn (1 at 3.09, 1 at 3.10 and 1 at 3.12 Å) and 5 In at 3.38 to 3.65 Å", "Ga": "8 In at 2.94 Å [cube]", "Sn": "8 In (4 at 3.09, 2 at 3.10 and 2 at 3.12 Å) [cube]"}, "lowest_mixture_of_other_formulas": [{"formula": "In", "space_group": "Cmce", "share_of_atoms": 0.667, "formation_energy_eV_per_atom": -0.019, "lies_below_the_elements_reference": true, "structure_is_by_analogy": true}, {"formula": "Sn", "share_of_atoms": 0.267}, {"formula": "Ga", "share_of_atoms": 0.067}], "energy_above_that_mixture_meV_per_atom": 61}, "notes_on_the_results": {"notes": ["The values with spin–orbit coupling rest on a further run, with no atom moved. All the others leave it out. Its states at the Fermi level have no value with spin–orbit coupling, since the further runs, on their own k-points, don't agree well enough with the ground state.", "No moments survive from a start with parallel spins."]}, "run_times": {"relaxation_and_ground_state": ["The learned potential PET-MAD, first guess at the structure, which DFT may not use (15 atoms): 15 s on 4 vCPUs (AMD EPYC).", "r²SCAN single point, 2 runs (15 atoms): 21 s (96 k-points, light settings) and 26 s (24 k-points, spin-polarised) on 4 vCPUs (Intel Xeon).", "r²SCAN single point, 2 runs (15 atoms): 5 s (96 k-points, spin-polarised, light settings) and 7 s (256 k-points) on 16 vCPUs (AMD EPYC).", "r²SCAN relaxation, 2 runs (15 atoms, 5 steps): 8 s (96 k-points) and 19 s (256 k-points) on 16 vCPUs (AMD EPYC).", "r²SCAN single point with band energies (15 atoms, 96 k-points, bands at 91 k-points): 11 s on 16 vCPUs (AMD EPYC).", "r²SCAN single point with density of states (15 atoms, 45 k-points, 360-point k-mesh for the density of states): 14 s on 16 vCPUs (Intel Xeon).", "r²SCAN+SOC single point with density of states (15 atoms, 45 k-points, 360-point k-mesh for the density of states): 37 s on 16 vCPUs (Intel Xeon).", "Together these used 31 vCPU-minutes."]}}